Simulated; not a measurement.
{"material": "Ir on AlN(10-10)", "family": "contacts to nitride semiconductors", "design": {"semiconductor": "AlN", "face": "(10-10)", "contact": "Ir"}, "name": "Ir on AlN(10-10)", "semiconductor": "AlN", "semiconductor_face": "(10-10)", "contact": "Ir", "contact_structure": "fcc", "contact_space_group": "Fm-3m", "spin": "none, so any magnetic order is left out", "terminating_element": null, "segregated_element": null, "method": "Periodic cells of alternating semiconductor and contact, each with two interfaces and its own orientation of the contact, which takes the strain. The learned potential PET-MAD chose each cell's endings and arrangement. Our DFT code then relaxed all but the semiconductor's middle in r²SCAN (PAW, 480 eV). A barrier joins r²SCAN's Fermi level to the bulk's HSE06 band edges through the electrostatic potential in that middle, with spin–orbit coupling in the valence edge. It and the interface energy are means of the cell's two interfaces. The interface energy is against the bulk semiconductor and the strained contact, whose strain energy is the learned potential's, at the chemical potentials given, which are in the middle of any range that is left free, and against the pure element for any added atoms. That with no reservoir has each cell at the potentials that favour it least, of those that the two crystals allow. A relaxation has settled once its forces are under 0.12 eV/Å and the next step promises under 0.03 eV, or once they are under 0.35 eV/Å and two steps have gained under 0.03 eV.", "check_against_measurements": {"summary": "This method failed its comparison with measurements on such contacts. Against published electron barriers of 13 contacts on GaN and AlN, it was 1.16 eV off (root mean square), though studies of n-type and p-type layers differ by more than that among themselves. Within one study, the difference between two contacts was 1.00 eV off, which is worse than the 0.42 eV of predicting none. AlGaN₂, BN, most compounds and interface energies are unchecked. That comparison came before the search was made to favour stoichiometric faces, and a rerun of most of its cases was still worse than predicting none. The calculated gaps of GaN and AlN are 3.15 and 5.61 eV, against a measured 3.43 (Liu et al., MRS Proceedings) and 6.02 (Physical Review B 82, 075208, 2010). So these values are this method's, and aren't known to be a real contact's.", "properties": {}}, "notes": ["with one cell, the barrier is that of the arrangement found, and another search could give a different one", "every interface is clean and at 0 K; the search lets the outer 3 to 4 Å of each crystal mix, which for a reactive metal can take up most or all of the contact, as that may be only 11 Å thick", "the search is short and can miss the lowest arrangement, and the barriers have no image lowering or band bending", "the k-mesh is shifted to leave out the zone's centre, so states at a band's very edge aren't sampled; a negative barrier means that the Fermi level lies in the band, and its size is rough", "VASP supplied the band edges' small steps from the k-mesh to the true extrema, and the spin–orbit shift", "in choosing the cells, any more or less N than a stoichiometric face has was priced at whichever end of the semiconductor's range of chemical potentials favours it least"], "electron_barrier_eV": 3.31, "hole_barrier_eV": 2.3, "hse06_band_gap_eV": 5.61, "interface_energy_J_per_m2": 3.23, "interface_energy_with_no_reservoir_J_per_m2": 3.24, "values_are": "means over the cells", "cells_without_a_result": 0, "barrier_standard_error_eV": 0.27, "barrier_standard_error_is": "from the 0.27 eV by which such a contact's cells usually scatter", "chemical_potentials_against_the_elements_eV": {"Al": -1.63, "N": -1.63, "Ir": 0.0}, "cells": [{"contact_face": "(311)", "contact_strains_percent": [2.2, -1.3], "area_angstrom2": 61.8, "formula": "Al72Ir55N72", "electron_barrier_eV": 3.31, "hole_barrier_eV": 2.3, "interface_energy_J_per_m2": 3.23, "rough_electron_barriers_at_the_semiconductors_upper_and_lower_faces_from_the_field_in_its_middle_eV": [3.4, 3.21], "k_mesh": [4, 4, 1], "largest_force_eV_per_angstrom": 0.077, "relaxation_settled": true, "thickest_mixed_layer_angstrom": 0.0, "contact_atoms": 55, "contact_atoms_over_3.6_angstrom_from_the_semiconductors": 35, "structure_from_the_learned_potential": {"lattice_angstrom": [[-6.212, 0.0, 0.0], [-3.106, -9.947, 0.0], [0.324, 4.585, 37.677]], "species": ["Ir", "Ir", "Ir", "Ir", "Ir", "Ir", "Ir", "Ir", "Ir", "Ir", "Ir", "Ir", "Ir", "Ir", "Ir", "Al", "Al", "N", "N", "N", "Al", "N", "Al", "Al", "N", "N", "Al", "Al", "N", "Al", "N", "N", "Al", "Al", "N", "N", "Al", "Al", "N", "N", "N", "N", "Al", "Al", "Al", "Al", "N", "Al", "N", "Al", "N", "Al", "N", "Al", "N", "Al", "N", "Al", "N", "Al", "N", "Al", "N", "Al", "N", "Al", "N", "Al", "N", "Al", "N", "Al", "N", "Al", "N", "Al", "N", "Al", "N", "Al", "N", "Al", "N", "Al", "N", "Al", "N", "Al", "N", "Al", "N", "Al", "N", "Al", "N", "Al", "N", "Al", "N", "Al", "N", "Al", "N", "Al", "N", "Al", "N", "Al", "N", "Al", "N", "Al", "N", "Al", "N", "Al", "N", "Al", "N", "Al", "N", "Al", "N", "Al", "N", "Al", "N", "Al", "Al", "N", "N", "Al", "Al", "N", "N", "N", "N", "Al", "Al", "Al", "N", "Al", "N", "N", "Al", "Al", "N", "N", "N", "Al", "Al", "N", "Al", "Al", "N", "N", "Al", "N", "Al", "Ir", "Ir", "Ir", "Ir", "Ir", "Ir", "Ir", "Ir", "Ir", "Ir", "Ir", "Ir", "Ir", "Ir", "Ir", "Ir", "Ir", "Ir", "Ir", "Ir", "Ir", "Ir", "Ir", "Ir", "Ir", "Ir", "Ir", "Ir", "Ir", "Ir", "Ir", "Ir", "Ir", "Ir", "Ir", "Ir", "Ir", "Ir", "Ir", "Ir"], "cartesian_positions_angstrom": [[-3.862, -1.233, -15.361], [-2.025, -3.188, -15.363], [-6.373, -5.258, -15.365], [-4.531, -7.217, -15.343], [-8.855, -9.202, -15.271], [-5.745, -2.935, -14.221], [-8.223, -6.851, -14.207], [-1.438, -0.83, -14.193], [-3.929, -4.888, -14.089], [-6.401, -8.995, -13.833], [-1.433, -4.497, -13.213], [-5.845, -6.549, -13.131], [-5.279, -0.68, -13.106], [-3.325, -2.529, -13.126], [-3.792, -8.291, -12.981], [-3.158, -5.082, -11.328], [-6.268, -9.879, -11.305], [-3.179, -7.004, -11.228], [-3.076, -1.836, -11.214], [-6.127, -1.738, -11.183], [-6.212, -4.942, -11.132], [-6.223, -6.81, -11.092], [-3.124, -9.85, -10.968], [-1.504, -2.44, -10.419], [-1.605, -4.355, -10.354], [-4.632, -4.356, -10.354], [-4.624, -2.453, -10.345], [-7.792, -7.454, -10.338], [-4.755, -9.35, -10.259], [-4.707, -7.476, -10.266], [-7.726, -9.306, -10.232], [-1.541, -1.903, -8.567], [-7.778, -4.956, -8.521], [-4.651, -4.956, -8.523], [-7.782, -6.845, -8.535], [-4.639, -1.895, -8.529], [-1.584, -0.011, -8.474], [-4.639, 0.003, -8.474], [-4.666, -6.85, -8.5], [-6.213, -4.371, -7.645], [-3.114, -9.354, -7.624], [-3.107, -4.373, -7.626], [-6.204, -2.472, -7.64], [-3.09, -2.482, -7.633], [-3.11, -7.448, -7.619], [-6.227, -7.437, -7.615], [-6.215, -9.34, -7.584], [-3.106, -4.961, -5.824], [-3.106, -6.861, -5.828], [-6.212, -4.956, -5.831], [-6.215, -6.854, -5.828], [-3.107, -9.936, -5.823], [-6.212, -1.889, -5.839], [-6.212, -9.938, -5.807], [-3.102, -1.889, -5.835], [-4.659, -7.446, -4.931], [-4.659, -9.345, -4.931], [-7.765, -7.446, -4.931], [-7.765, -9.345, -4.931], [-1.553, -2.472, -4.931], [-1.553, -4.371, -4.931], [-4.659, -2.472, -4.931], [-4.659, -4.371, -4.931], [-1.553, -4.959, -3.138], [-7.765, -6.858, -3.138], [-4.659, -4.959, -3.138], [-4.659, -6.858, -3.138], [-7.765, -9.932, -3.138], [-4.659, -1.885, -3.138], [-4.659, -9.932, -3.138], [-1.553, -1.885, -3.138], [-3.106, -7.446, -2.242], [-3.106, -9.345, -2.242], [-6.212, -7.446, -2.242], [-6.212, -9.345, -2.242], [-6.212, -2.472, -2.242], [-6.212, -4.371, -2.242], [-3.106, -2.472, -2.242], [-3.106, -4.371, -2.242], [-6.212, -4.959, -0.448], [-6.212, -6.858, -0.448], [-3.106, -4.959, -0.448], [-3.106, -6.858, -0.448], [-6.212, -9.932, -0.448], [-3.106, -1.885, -0.448], [-3.106, -9.932, -0.448], [-6.212, -1.885, -0.448], [-7.765, -7.446, 0.448], [-7.765, -9.345, 0.448], [-4.659, -7.446, 0.448], [-4.659, -9.345, 0.448], [-4.659, -2.472, 0.448], [-4.659, -4.371, 0.448], [-1.553, -2.472, 0.448], [-1.553, -4.371, 0.448], [-4.659, -4.959, 2.242], [-4.659, -6.858, 2.242], [-1.553, -4.959, 2.242], [-7.765, -6.858, 2.242], [-4.659, -9.932, 2.242], [-1.553, -1.885, 2.242], [-7.765, -9.932, 2.242], [-4.659, -1.885, 2.242], [-6.212, -7.446, 3.138], [-6.212, -9.345, 3.138], [-3.106, -7.446, 3.138], [-3.106, -9.345, 3.138], [-3.106, -2.472, 3.138], [-3.106, -4.371, 3.138], [-6.212, -2.472, 3.138], [-6.212, -4.371, 3.138], [-3.106, -4.959, 4.931], [-3.106, -6.858, 4.931], [-6.212, -4.959, 4.931], [-6.212, -6.858, 4.931], [-3.106, -9.932, 4.931], [-6.212, -1.885, 4.931], [-6.212, -9.932, 4.931], [-3.106, -1.885, 4.931], [-4.658, -7.446, 5.828], [-4.659, -9.346, 5.828], [-7.765, -7.444, 5.82], [-7.766, -9.342, 5.817], [-1.551, -2.47, 5.83], [-1.555, -4.368, 5.837], [-4.66, -2.478, 5.817], [-4.657, -4.375, 5.836], [-4.661, 0.012, 7.6], [-1.551, 0.022, 7.625], [-4.657, -1.886, 7.606], [-7.765, -6.846, 7.612], [-7.767, -4.95, 7.634], [-4.654, -4.962, 7.637], [-4.657, -6.86, 7.634], [-1.546, -1.884, 7.641], [-6.228, -9.342, 8.492], [-3.092, -9.342, 8.504], [-3.118, -2.484, 8.49], [-6.226, -7.451, 8.498], [-3.091, -7.446, 8.509], [-6.208, -4.365, 8.531], [-6.188, -2.47, 8.517], [-3.108, -4.374, 8.566], [-3.159, -1.864, 10.28], [-3.112, 0.03, 10.298], [-6.214, 0.03, 10.318], [-3.077, -6.823, 10.315], [-6.244, -6.839, 10.304], [-6.144, -1.859, 10.333], [-6.22, -4.954, 10.328], [-3.103, -4.944, 10.401], [-4.671, -9.333, 11.062], [-1.553, -2.372, 11.059], [-4.68, -7.498, 11.106], [-7.764, -9.304, 11.144], [-1.532, -4.252, 11.17], [-7.759, -7.42, 11.257], [-4.688, -4.415, 11.253], [-4.642, -2.515, 11.313], [-5.251, -5.443, 13.079], [-7.304, -3.652, 13.159], [-7.852, -9.524, 13.174], [-2.939, -1.587, 13.218], [-3.456, -7.472, 13.277], [-7.158, -7.104, 13.914], [-0.456, -1.233, 14.184], [-4.821, -3.151, 14.198], [-5.438, -9.166, 14.218], [-2.902, -5.209, 14.261], [-2.963, -8.866, 15.392], [-2.326, -2.852, 15.389], [-6.656, -4.864, 15.389], [-4.844, -6.813, 15.388], [-4.226, -0.849, 15.428], [-2.333, -6.47, 16.578], [-1.701, -0.482, 16.56], [-4.18, -4.461, 16.556], [-6.678, -8.432, 16.54], [-6.05, -2.476, 16.561], [-1.69, -4.1, 17.674], [-4.187, -8.078, 17.7], [-3.549, -2.119, 17.71], [-6.056, -6.093, 17.688], [-5.42, -0.127, 17.699], [-1.083, -1.746, 18.852], [-3.564, -5.725, 18.864], [-6.057, -9.707, 18.858], [-5.435, -3.734, 18.862], [-7.91, -7.717, 18.856], [-3.574, -9.342, 20.015], [-2.934, -3.381, 20.032], [-5.437, -7.35, 20.022], [-4.81, -1.39, 20.045], [-7.293, -5.355, 20.059], [-2.946, -6.984, 21.169], [-2.334, -1.006, 21.156], [-4.792, -4.982, 21.147], [-7.292, -8.971, 21.15], [-6.681, -3.024, 21.177]]}, "structure_relaxed_in_r2scan": {"lattice_angstrom": [[-6.212, 0.0, 0.0], [-3.106, -9.947, 0.0], [0.315, 4.584, 37.631]], "species": ["Ir", "Ir", "Ir", "Ir", "Ir", "Ir", "Ir", "Ir", "Ir", "Ir", "Ir", "Ir", "Ir", "Ir", "Ir", "Al", "Al", "N", "N", "N", "Al", "N", "Al", "Al", "N", "N", "Al", "Al", "N", "Al", "N", "N", "Al", "Al", "N", "N", "Al", "Al", "N", "N", "N", "N", "Al", "Al", "Al", "Al", "N", "Al", "N", "Al", "N", "Al", "N", "Al", "N", "Al", "N", "Al", "N", "Al", "N", "Al", "N", "Al", "N", "Al", "N", "Al", "N", "Al", "N", "Al", "N", "Al", "N", "Al", "N", "Al", "N", "Al", "N", "Al", "N", "Al", "N", "Al", "N", "Al", "N", "Al", "N", "Al", "N", "Al", "N", "Al", "N", "Al", "N", "Al", "N", "Al", "N", "Al", "N", "Al", "N", "Al", "N", "Al", "N", "Al", "N", "Al", "N", "Al", "N", "Al", "N", "Al", "N", "Al", "N", "Al", "N", "Al", "N", "Al", "Al", "N", "N", "Al", "Al", "N", "N", "N", "N", "Al", "Al", "Al", "N", "Al", "N", "N", "Al", "Al", "N", "N", "N", "Al", "Al", "N", "Al", "Al", "N", "N", "Al", "N", "Al", "Ir", "Ir", "Ir", "Ir", "Ir", "Ir", "Ir", "Ir", "Ir", "Ir", "Ir", "Ir", "Ir", "Ir", "Ir", "Ir", "Ir", "Ir", "Ir", "Ir", "Ir", "Ir", "Ir", "Ir", "Ir", "Ir", "Ir", "Ir", "Ir", "Ir", "Ir", "Ir", "Ir", "Ir", "Ir", "Ir", "Ir", "Ir", "Ir", "Ir"], "cartesian_positions_angstrom": [[-3.856, -1.233, -15.338], [-2.011, -3.199, -15.348], [-6.359, -5.255, -15.362], [-4.488, -7.21, -15.314], [-8.849, -9.201, -15.261], [-5.742, -2.933, -14.22], [-8.205, -6.858, -14.214], [-1.436, -0.869, -14.186], [-3.922, -4.887, -14.084], [-6.374, -8.951, -13.936], [-1.419, -4.503, -13.214], [-5.816, -6.524, -13.119], [-5.267, -0.685, -13.118], [-3.315, -2.541, -13.11], [-3.768, -8.29, -12.979], [-3.173, -5.073, -11.352], [-6.285, -9.878, -11.338], [-3.182, -6.996, -11.224], [-3.069, -1.832, -11.212], [-6.117, -1.734, -11.157], [-6.214, -4.926, -11.126], [-6.228, -6.791, -11.089], [-3.114, -9.856, -10.976], [-1.496, -2.444, -10.422], [-1.613, -4.356, -10.347], [-4.631, -4.35, -10.343], [-4.618, -2.449, -10.336], [-7.794, -7.446, -10.336], [-4.76, -9.342, -10.286], [-4.711, -7.468, -10.272], [-7.722, -9.296, -10.23], [-1.54, -1.901, -8.566], [-7.782, -4.957, -8.527], [-4.65, -4.955, -8.528], [-7.782, -6.844, -8.529], [-4.634, -1.89, -8.521], [-1.587, -0.009, -8.497], [-4.637, 0.007, -8.482], [-4.666, -6.849, -8.5], [-6.215, -4.37, -7.646], [-3.117, -9.354, -7.63], [-3.108, -4.372, -7.622], [-6.203, -2.471, -7.642], [-3.087, -2.481, -7.634], [-3.112, -7.449, -7.622], [-6.227, -7.437, -7.618], [-6.212, -9.338, -7.588], [-3.106, -4.961, -5.827], [-3.106, -6.86, -5.83], [-6.213, -4.955, -5.836], [-6.215, -6.851, -5.828], [-3.108, -9.935, -5.828], [-6.212, -1.888, -5.84], [-6.211, -9.938, -5.811], [-3.101, -1.888, -5.836], [-4.659, -7.446, -4.931], [-4.659, -9.345, -4.931], [-7.765, -7.446, -4.931], [-7.765, -9.345, -4.931], [-1.553, -2.472, -4.931], [-1.553, -4.371, -4.931], [-4.659, -2.472, -4.931], [-4.659, -4.371, -4.931], [-1.553, -4.959, -3.138], [-7.765, -6.858, -3.138], [-4.659, -4.959, -3.138], [-4.659, -6.858, -3.138], [-7.765, -9.932, -3.138], [-4.659, -1.885, -3.138], [-4.659, -9.932, -3.138], [-1.553, -1.885, -3.138], [-3.106, -7.446, -2.242], [-3.106, -9.345, -2.242], [-6.212, -7.446, -2.242], [-6.212, -9.345, -2.242], [-6.212, -2.472, -2.242], [-6.212, -4.371, -2.242], [-3.106, -2.472, -2.242], [-3.106, -4.371, -2.242], [-6.212, -4.959, -0.448], [-6.212, -6.858, -0.448], [-3.106, -4.959, -0.448], [-3.106, -6.858, -0.448], [-6.212, -9.932, -0.448], [-3.106, -1.885, -0.448], [-3.106, -9.932, -0.448], [-6.212, -1.885, -0.448], [-7.765, -7.446, 0.448], [-7.765, -9.345, 0.448], [-4.659, -7.446, 0.448], [-4.659, -9.345, 0.448], [-4.659, -2.472, 0.448], [-4.659, -4.371, 0.448], [-1.553, -2.472, 0.448], [-1.553, -4.371, 0.448], [-4.659, -4.959, 2.242], [-4.659, -6.858, 2.242], [-1.553, -4.959, 2.242], [-7.765, -6.858, 2.242], [-4.659, -9.932, 2.242], [-1.553, -1.885, 2.242], [-7.765, -9.932, 2.242], [-4.659, -1.885, 2.242], [-6.212, -7.446, 3.138], [-6.212, -9.345, 3.138], [-3.106, -7.446, 3.138], [-3.106, -9.345, 3.138], [-3.106, -2.472, 3.138], [-3.106, -4.371, 3.138], [-6.212, -2.472, 3.138], [-6.212, -4.371, 3.138], [-3.106, -4.959, 4.931], [-3.106, -6.858, 4.931], [-6.212, -4.959, 4.931], [-6.212, -6.858, 4.931], [-3.106, -9.932, 4.931], [-6.212, -1.885, 4.931], [-6.212, -9.932, 4.931], [-3.106, -1.885, 4.931], [-4.659, -7.446, 5.834], [-4.659, -9.346, 5.829], [-7.766, -7.445, 5.824], [-7.766, -9.342, 5.815], [-1.55, -2.47, 5.835], [-1.555, -4.368, 5.839], [-4.66, -2.48, 5.819], [-4.657, -4.377, 5.84], [-4.664, 0.011, 7.6], [-1.554, 0.02, 7.627], [-4.66, -1.888, 7.603], [-7.768, -6.847, 7.614], [-7.769, -4.952, 7.64], [-4.656, -4.964, 7.643], [-4.66, -6.861, 7.638], [-1.546, -1.887, 7.642], [-6.232, -9.341, 8.485], [-3.094, -9.344, 8.5], [-3.123, -2.486, 8.495], [-6.23, -7.452, 8.51], [-3.094, -7.45, 8.517], [-6.21, -4.367, 8.536], [-6.186, -2.472, 8.529], [-3.108, -4.375, 8.566], [-3.172, -1.866, 10.274], [-3.123, 0.022, 10.287], [-6.219, 0.024, 10.312], [-3.08, -6.824, 10.317], [-6.252, -6.84, 10.313], [-6.143, -1.861, 10.337], [-6.221, -4.953, 10.336], [-3.107, -4.945, 10.405], [-4.682, -9.327, 11.03], [-1.563, -2.358, 11.06], [-4.685, -7.495, 11.125], [-7.767, -9.297, 11.134], [-1.532, -4.239, 11.181], [-7.766, -7.42, 11.267], [-4.689, -4.424, 11.256], [-4.639, -2.522, 11.35], [-5.252, -5.448, 13.098], [-7.298, -3.625, 13.15], [-7.873, -9.526, 13.156], [-2.92, -1.558, 13.217], [-3.458, -7.456, 13.284], [-7.167, -7.131, 14.021], [-0.435, -1.206, 14.19], [-4.814, -3.151, 14.208], [-5.408, -9.16, 14.216], [-2.905, -5.182, 14.271], [-2.958, -8.847, 15.39], [-2.316, -2.833, 15.371], [-6.664, -4.843, 15.376], [-4.83, -6.793, 15.396], [-4.221, -0.842, 15.417], [-2.321, -6.446, 16.56], [-1.705, -0.469, 16.546], [-4.182, -4.449, 16.54], [-6.666, -8.427, 16.519], [-6.044, -2.468, 16.561], [-1.696, -4.093, 17.675], [-4.187, -8.074, 17.698], [-3.554, -2.112, 17.692], [-6.056, -6.083, 17.688], [-5.428, -0.123, 17.696], [-1.08, -1.738, 18.84], [-3.554, -5.721, 18.848], [-6.043, -9.704, 18.846], [-5.426, -3.731, 18.852], [-7.907, -7.705, 18.824], [-3.569, -9.331, 19.988], [-2.924, -3.375, 19.997], [-5.416, -7.341, 19.989], [-4.788, -1.384, 20.015], [-7.291, -5.353, 20.028], [-2.934, -6.983, 21.147], [-2.324, -1.015, 21.127], [-4.803, -4.989, 21.136], [-7.284, -8.968, 21.118], [-6.664, -3.022, 21.159]]}}], "run_times": ["structure search with the learned potential PET-MAD, 3 runs (102 to 199 atoms): 635 to 1,082 s each on 16 vCPUs (AMD EPYC).", "r²SCAN relaxation in our DFT code (199 atoms): 156 s on 16 vCPUs (AMD EPYC).", "r²SCAN single point in our DFT code (199 atoms): 1,170 s on 16 vCPUs (AMD EPYC)."]}